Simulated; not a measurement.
{"formula": "MnF2", "space_group": "P4_2/mnm", "property": "the optical frequencies, with the atoms that move in each", "method": {"name": "lattice dynamics at Γ, starting from the crystal as relaxed in LDA", "program": "our DFT code", "run_in": "LDA", "as_run": ["Our DFT code calculated the vibrations at Γ by perturbation theory in LDA, for the relaxed crystal, in its magnetic order."], "in_general": "The harmonic frequencies at the zone centre of the primitive cell are calculated in the ground state's own method and magnetic order, for a metal or an insulator. They leave out the longitudinal shift, anharmonicity and the rest of the zone, so they can't show that a crystal is stable. Against 15 or more crystals' measurements, r²SCAN's and HSE06's highest frequency was typically 2 or 3% off, more if soft. Our DFT code gives the force constants, or VASP the forces on displaced atoms, from which our own scripts take them. The scripts impose the crystal's symmetry and the acoustic sum rule, and find the modes."}, "notes": ["Our DFT code calculated the vibrations at Γ by perturbation theory in LDA, for the relaxed crystal, in its magnetic order."], "structure": {"cell": {"a": 4.766, "c": 3.216}, "sites": [["Mn", "2a", 0, 0, 0], ["F", "4f", 0.3021, 0.3021, 0]], "relaxed_in": "LDA", "starting_structure": "a measured one from the Crystallography Open Database"}, "values": {"lowest_optical_vibration_at_Γ_in_cm⁻¹": 45, "highest_vibration_at_Γ_without_the_longitudinal_shift_in_cm⁻¹": 468}, "notes_on_the_results": {"notes": ["Optical vibrations at Γ in cm⁻¹, each with the element that has the largest share of its kinetic energy: 45 (100% F), 109 (76% Mn), 145 (×2, 76% F), 210 (100% F), 228 (×2, 100% F), 259 (×2, 98% Mn), 275 (59% F), 320 (76% F), 329 (100% F), 384 (×2, 81% F), 468 (100% F). In a polar crystal these are the transverse frequencies.", "Each element's frequency in cm⁻¹, if one of its atoms moved in every primitive cell, all in step, with the other atoms held, as a root mean square over sites and directions: Mn 209 and F 270. That leaves out the forces between an atom and its own copies, the nearest 3.2 Å away, so an atom that moved alone could be far faster. The root mean square of all the frequencies at Γ, with the three acoustic ones as zero, is 251 cm⁻¹."]}, "run_times": {"this_calculation": ["Our DFT code, LDA DFPT Γ-point phonons with their ground state (6 atoms, 192 k-points, spin-polarised): 42 s on 16 vCPUs (Intel Xeon)."]}}